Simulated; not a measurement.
{"formula": "CrCo4Ga3", "space_group": "P4/mmm", "property": "orbital make-up of the electronic states", "method": {"name": "r²SCAN, with Löwdin's projections of the states", "program": "our DFT code", "known_error": "In our tests on 61 crystals, our DFT code and VASP agreed within 0.05 eV on a centre and 1 point on a share nine times in ten, but another choice of orbitals often changes a share by 10 to 60% of itself, and typically moves a centre by 0.1 eV, or by 0.3 for an early metal's d and 0.7 for a metal's p."}, "notes": ["Our DFT code projects the states on free atoms' orbitals, made orthogonal by Löwdin's method, and our own script averages over energy, so counts and shares are approximate.", "A shell's centre is the mean energy of the middle 80% of its filled states, over all its element's atoms, and its marks are the means around their 10% and 90% points. Its count includes its share of the bonds, so a formally empty shell has one too.", "Energies are from the Fermi level, and states are counted down to −12 eV, or −17 for Cr 3d, Ga 4s and Ga 4p. A shell may have gaps between its marks, so its centre is a mean and needn't be a level. Weight in a distant band can pull a mark far out, and the centre too.", "Densities of states are of both spins, and are converged to about 5%, except beside narrow peaks and in dips. Those at the Fermi level are averaged over about 0.1 eV, so beside a steep edge they take in its tail.", "The rest of the states lies in shells that aren't named, such as most elements' outer s, or in no orbital, as between the atoms. Most metals' empty p shells aren't projected on, so their neighbours' counts and shares take in part of that weight.", "The remaining notes are on the crystal's structure and ground state.", "r²SCAN puts the magnetic metals Cr, Fe and Co too low in energy beside many of their compounds, so one that has been made can seem unstable, most of all where that element is among its competing phases.", "r²SCAN can give a metal moments that are too large, or that the real one lacks, and can choose the wrong order."], "caution": "The crystal's structure or ground state is in some doubt; see the notes after the results.", "values": {"filled_shells": {"Cr 3d": {"electrons_per_atom": 5.1, "centre_eV": -2.0, "lower_mark_eV": -4.3, "upper_mark_eV": -0.4}, "Co 3d": {"electrons_per_atom": 7.9, "centre_eV": -1.9, "lower_mark_eV": -3.9, "upper_mark_eV": -0.7}, "Ga 4s": {"electrons_per_atom": 1.1, "centre_eV": -7.69, "lower_mark_eV": -10.7, "upper_mark_eV": -4.1}, "Ga 4p": {"electrons_per_atom": 2.4, "centre_eV": -4.49, "lower_mark_eV": -8.9, "upper_mark_eV": -1.5}}, "states_at_the_fermi_level_per_eV_per_atom": 0.43, "mean_states_per_eV_per_atom_in_ranges_from_the_fermi_level": {"−1.5 to 0 eV": 1.33, "−0.3 to 0 eV": 0.5, "0 to 0.3 eV": 0.32, "0 to 1.5 eV": 0.49}, "shares_at_the_fermi_level_percent": {"Co 3d": 48, "Cr 3d": 35, "Ga 4p": 11, "Ga 4s": 1, "the rest": 5}, "states_at_the_fermi_level_per_eV_per_atom_of_its_element": {"Cr 3d": 1.22, "Co 3d": 0.41, "Ga 4s": 0.011, "Ga 4p": 0.13}}, "structure": {"cell": {"a": 2.846, "c": 11.455}, "sites": [["Cr", "1a", 0, 0, 0], ["Co", "2h", 0.5, 0.5, 0.1231], ["Co", "2h", 0.5, 0.5, 0.3762], ["Ga", "1b", 0, 0, 0.5], ["Ga", "2g", 0, 0, 0.2467]], "relaxed_in": "r²SCAN", "starting_structure": "a calculated one from the Alexandria database"}, "ground_state": {"method": "r²SCAN", "program": "our DFT code", "energy_above_hull_meV_per_atom": 37, "magnetic_order": "antiferromagnetic", "kind_of_order_is_decided_in_this_method": false}, "notes_on_the_results": {"notes": ["Within 1.5 eV of the Fermi level the density of states, per eV and atom and averaged over about 0.1 eV, is highest (2.20) at −0.90 eV. It stays above half of that from −2.48 to −0.63 eV, which reaches beyond those 1.5 eV. Within 1.5 eV of the Fermi level it is lowest (0.30) at +0.15 eV.", "The remaining notes are on the crystal's structure and ground state.", "The magnetic order is undecided, since the lowest states are too close to rank with confidence."]}, "run_times": {"this_property": ["Our DFT code, r²SCAN single point with density of states (16 atoms, 432 k-points, 1,587-point k-mesh for the density of states, spin-polarised): 89 s on 16 vCPUs (AMD EPYC)."]}}